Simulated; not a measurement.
{"formula": "Rb2NaCuCl6", "space_group": "Fm-3m", "property": "effective masses", "method": {"name": "r²SCAN+rVV10 without spin–orbit coupling or phonons, as the bare bands' conductivity masses, averaged over each edge's carriers at 300 K", "program": "The DFT code and BoltzTraP2 26.3.1", "known_error": "We have no test on magnets, whose masses depend strongly on the functional."}, "notes": ["The distance to the next band is the least at one k-point, among the states within 0.1 eV of the edge.", "The masses are averaged over magnetic domains.", "The moments are held in their order, which a real crystal may have lost at 300 K. Another order, even of nearly the same energy, can halve or double a heavy mass.", "The remaining notes are on the crystal's structure and ground state.", "Without a U, the gap in r²SCAN+rVV10 of a compound with moments on an open d shell can be several times too narrow.", "r²SCAN+rVV10 can choose the wrong magnetic order, or give one to a crystal that really has none."], "caution": "Some of these results are doubtful; see the notes after them.", "values": {"electron_mass_mₑ": 1.5, "electron_density_of_states_mass_mₑ": 1.5, "effective_density_of_conduction_states_at_300_K_per_cm3": 4.4e+19, "distance_to_the_next_conduction_band_of_its_spin_eV": 0.26, "hole_mass_mₑ": 2.1, "hole_density_of_states_mass_mₑ": 3.9, "effective_density_of_valence_states_at_300_K_per_cm3": 1.9e+20, "distance_to_the_next_valence_band_of_its_spin_eV": 0.0}, "structure": {"cell": {"a": 10.02}, "sites": [["Rb", "8c", 0.25, 0.25, 0.25], ["Na", "4a", 0, 0, 0], ["Cu", "4b", 0.5, 0.5, 0.5], ["Cl", "24e", 0.2666, 0, 0]], "relaxed_in": "r²SCAN+rVV10", "starting_structure": "a calculated one from the Alexandria database"}, "ground_state": {"method": "r²SCAN+rVV10", "program": "dft", "energy_above_hull_meV_per_atom": 24, "magnetic_order": "antiferromagnetic"}, "notes_on_the_results": {"notes": ["The gap of these bands, 0.52 eV, is well under HSE06's, 1.42, but HSE06 can overstate the gaps of such compounds, so either may be the nearer.", "The real crystal may be a metal, without these band edges.", "The magnetic cell is twice as large as the crystal's primitive cell. That folds the bands, so the next band can be the same one, brought from another wavevector."]}, "run_times": {"this_property": ["r²SCAN+rVV10 single point with band energies, 7 runs (20 atoms, 72 k-points, spin-polarised): from 8 s (bands at 1 k-point) to 3.0 min (bands at 320 k-points) on 16 vCPUs, summing to 7.3 min.", "BoltzTraP2, band interpolation and Boltzmann transport (20 atoms, 22 bands, 359 irreducible k-points): 8 s on 4 vCPUs (AMD EPYC).", "Together these used 2.0 vCPU-hours."]}}